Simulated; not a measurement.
{"formula": "CdZnO2", "space_group": "P3m1", "property": "relaxed structure and formation energy", "method": {"name": "r²SCAN", "program": "dft", "known_error": "On oxides and halides in our tests, it missed measured formation enthalpies by 0.07 eV per atom and volumes by 1% on average. Its competing phases and elements may have used any of our builds. Put on one zero, their energies agreed within 0.13 meV per atom in nine of ten, but about one magnetic run in fifty ended in another state."}, "notes": ["A learned potential took the relaxation's first steps, and DFT finished it. No distortion of lower symmetry was looked for, except any that an order of spins or orbitals brings, so the crystal may be unstable against one.", "The hull is built from a list of measured and predicted phases of these elements, in the same method. Most of those were relaxed by a learned potential and then loosely by DFT, which in a few left the potential's cell as it was.", "A label such as O1 counts that element's sites, in the structure's order.", "The formation energy is relative to hcp Cd, hcp Zn and O₂ molecules.", "The gap of an oxide of Zn, Cd, In or tetravalent Sn in r²SCAN is often half the real one."], "caution": "Some of these results are doubtful; see the notes after them.", "structure": {"cell": {"a": 3.309, "c": 5.416}, "sites": [["Cd", "1a", 0, 0, 0], ["Zn", "1b", "1/3", "2/3", 0.4605], ["O", "1b", "1/3", "2/3", 0.8081], ["O", "1c", "2/3", "1/3", 0.3138]], "relaxed_in": "r²SCAN", "before_relaxation": {"source": "a calculated one from the Alexandria database", "space_group": "P3m1", "cell": {"a": 3.373, "c": 5.494}, "sites": [["Cd", "1a", 0, 0, 0], ["Zn", "1b", "1/3", "2/3", 0.4626], ["O", "1b", "1/3", "2/3", 0.8124], ["O", "1c", "2/3", "1/3", 0.3196]]}}, "values": {"formation_energy_eV_per_atom": -1.336, "energy_above_hull_meV_per_atom": 110, "cohesive_energy_eV_per_atom": 3.39, "band_gap_eV": 0.28, "gap_is_direct": false, "least_direct_gap_eV": 0.58, "density_g_per_cm3": 6.78, "volume_Å3_per_atom": 12.84, "magnetic_order": "none", "dimensions_of_bonding": 3, "is_polar": true, "nearest_neighbours_Å": {"Zn–O": 1.88, "Cd–O": 2.17}, "neighbours": {"Cd": "6 O (3 at 2.17 and 3 at 2.56 Å) [CdO₆ octahedron, uneven bonds, angles 81 to 99°]", "Zn": "4 O (1 at 1.88 and 3 at 2.07 Å) [ZnO₄ tetrahedron, angles 106 to 113°]", "O1": "1 Zn at 1.88 Å and 3 Cd at 2.17 Å", "O2": "3 Zn at 2.07 Å and 3 Cd at 2.56 Å"}, "shortest_distances_of_other_pairs_Å": {"Cd–Zn": 3.14, "Cd–Cd": 3.31, "Zn–Zn": 3.31}, "lowest_mixture_of_other_formulas": [{"formula": "CdO", "space_group": "Fm-3m", "share_of_atoms": 0.5, "formation_energy_eV_per_atom": -1.257, "structure_is_from": "the Materials Project"}, {"formula": "ZnO", "space_group": "P6_3mc", "share_of_atoms": 0.5, "formation_energy_eV_per_atom": -1.636, "structure_is_from": "the Materials Project"}], "energy_above_that_mixture_meV_per_atom": 110}, "notes_on_the_results": {"notes": ["With a gap as narrow as this crystal's, r²SCAN can put the wrong valley lowest, as it does in Ge.", "Through its 6 O, Cd shares edges with 6 Cd and 3 Zn, and corners with 6 Zn. Through its 4 O, Zn shares edges with 3 Cd, and corners with 6 Cd and 6 Zn (Zn–O–Zn 106°).", "Another structure of this formula, one from Alexandria in space group Pna2_1, lies 69 meV per atom below the crystal. That structure has a formation energy of −1.405 eV per atom and 13.8 Å³ per atom, and is listed with 16 atoms in its primitive cell. On its own mesh of k-points, that structure's gap is 0.5 eV in r²SCAN (a full calculation, which looks between those k-points, may find it up to 1 eV narrower, or closed).", "No moments survive from a start with parallel spins.", "The band gap is indirect, from A to Γ. The least direct gap lies at Γ."]}, "run_times": {"relaxation_and_ground_state": ["The learned potential PET-MAD, first guess at the structure, which DFT may not use (4 atoms): 11 s on 4 vCPUs (Intel Xeon).", "r²SCAN single point, 4 runs (4 atoms): from 6 s (288 k-points, light settings) to 11 s (1,152 k-points) on 4 vCPUs (Intel Xeon), summing to 33 s.", "r²SCAN relaxation, 2 runs (4 atoms): 11 s (847 k-points, 2 steps) and 13 s (450 k-points, 6 steps) on 4 vCPUs (Intel Xeon).", "r²SCAN single point with band energies, 2 runs (4 atoms, 450 k-points): 7 s (bands at 8 k-points) and 17 s (bands at 275 k-points) on 4 vCPUs (Intel Xeon).", "Together these used 6.1 vCPU-minutes."]}}